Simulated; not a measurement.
{"formula": "Gd2Ni7", "space_group": "R-3m", "property": "optical response and colour of a metal", "method": {"name": "r²SCAN", "program": "dft", "known_error": "In our tests on 21 metals, its reflectance near 633 nm missed the measured one by 4 percentage points in the median, but by 19 to 28 in copper, TiN and AuAl₂, and in an earlier test by 38 in VN."}, "notes": ["The spectrum is that of independent particles, without local fields or spin–orbit coupling. The free electrons' damping isn't calculated, but taken as 0.1 eV. The transitions between bands are smeared by 0.1 eV, and their lifetimes, which would smooth peaks and dips, are left out.", "A reflectance is a flat surface's at normal incidence, and the colour is that of its mirror reflection in daylight. They and ε are means over polarisations. The film is free-standing and has that mean ε, and the sunlight is AM1.5G. The sphere is far smaller than the wavelength, and a value for a range is a mean over photon energy.", "These are the figures of the magnetic order that is given, and can change much with that order. The plasma energy and colour can be far off if the moments are false. r²SCAN misplaces the f levels of Gd, so the transitions from or to them are unreliable.", "The lowest plasmon is taken as the first energy at which ε₁ rises through zero with an ε₂ under 2, or under 5 if that zero is sharp. The strongest peak of energy loss can lie far higher. Over 8 eV ε₁ often grazes zero, so the plasmon can be many eV wide, and another zero could have counted. Its energy hasn't been tested against measurement.", "The remaining notes are on the crystal's structure and ground state.", "r²SCAN can give a metal moments that are too large, or that the real one lacks, and can choose the wrong order."], "values": {"unscreened_plasma_energy_of_free_electrons_eV": 2.82, "least_unscreened_plasma_energy_over_polarisations_eV": 2.32, "polarisation_of_plasmon_and_onset": "across c", "lowest_plasmon_eV": 10.4, "interband_onset_eV": null, "reflectance_percent": {"450 nm": 56, "550 nm": 60, "633 nm": 63, "650 nm": 63}, "permittivity_at_633_nm": {"ε1": -5.9, "ε2": 25}, "interband_ε2": {"0.5 eV": 75, "0.75 eV": 59, "1 eV": 43, "1.25 eV": 37, "1.5 eV": 31, "2 eV": 24, "3 eV": 13, "5 eV": 7.4}, "plasmonic_quality_−ε1/ε2_at_633_nm": 0.23, "colour_CIELAB": {"L*": 82, "a*": 0, "b*": 4, "C*": 4}, "sunlight_absorbed_by_an_opaque_piece_percent": 38, "daylight_through_a_10_nm_film_percent": 20, "width_of_hyperbolic_range_eV": 0.0, "absorption_of_a_small_sphere_in_water_um2_per_um3": {"400 to 700 nm": 15, "700 to 1350 nm": 4.1}, "mean_interband_ε2_from_800_to_2500_nm": 46}, "structure": {"cell": {"a": 4.909, "c": 36.001}, "sites": [["Gd", "6c", 0, 0, 0.3531], ["Gd", "6c", 0, 0, 0.4494], ["Ni", "3a", 0, 0, 0], ["Ni", "6c", 0, 0, 0.1121], ["Ni", "6c", 0, 0, 0.2216], ["Ni", "9d", 0.5, 0, 0.5], ["Ni", "18h", 0.1666, 0.8334, 0.7243]], "relaxed_in": "r²SCAN", "starting_structure": "a measured one from the Crystallography Open Database"}, "ground_state": {"method": "r²SCAN", "program": "dft", "energy_above_hull_meV_per_atom": 0, "magnetic_order": "ferrimagnetic"}, "notes_on_the_results": {"notes": ["The DFT code found the electrons' ground state again for the spectrum, with its own PAW datasets, at the structure that an earlier build had relaxed. The spectrum's ε₁ includes, at each photon energy, the part from the empty bands above those that are summed, and from the atoms' cores where their datasets allow that.", "The free electrons' plasma energy is 2.82 eV (3.0 across c and 2.3 along c). The plasmon is given for light polarised across c, where the crystal conducts best. That polarisation's ε₁ first rises through zero at 0.97 eV, but with an ε₂ of 39 that is too damped to count as a plasmon. The lowest zero that is sharp, or has little loss, is the plasmon at 10.40 eV.", "For light polarised across c, the ε₂ of the transitions between bands is already over 1 at 0.3 eV, the lowest energy that is looked at, so no onset is given. A clear window, in which it stays under 1 just above the plasmon, is looked for only where the plasmon lies under 5 eV.", "At 633 nm, depending on the polarisation, it reflects 61% across c and 65% along c, a contrast of 3 points by the unrounded values.", "The absorption of a small sphere of it in water has no strong, clear peak between 0.5 and 5 eV, but rises to 71 μm² per μm³ by 5 eV. The sphere's plasmon needs ε₁ near −3.5 and a small ε₂.", "From 0.97 eV to 1.74 eV, ε₁ is negative for one polarisation and positive for another. But to count as hyperbolic it has to be larger in size than ε₂ in both, and no such range is 0.05 eV wide. Within that stretch it comes nearest at 1.48 eV, where ε is 3.3 + 32i across c and −13 + 29i along c."]}, "run_times": {"this_property": ["r²SCAN single point with independent-particle optics (18 atoms, 400 k-points, 196 empty bands, k·p interpolation between the k-points, spin-polarised): 6.1 min on 16 vCPUs (Intel Xeon)."]}}